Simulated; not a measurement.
{"formula": "Ca2Ag3ZnAl4", "space_group": "P-4m2", "property": "optical response and colour of a metal", "method": {"name": "r²SCAN", "program": "dft", "known_error": "In our tests on 21 metals, its reflectance near 633 nm missed the measured one by 4 percentage points in the median, but by 19 to 28 in copper, TiN and AuAl₂, and in an earlier test by 38 in VN."}, "notes": ["The spectrum is that of independent particles, without local fields or spin–orbit coupling. The free electrons' damping isn't calculated, but taken as 0.1 eV. The transitions between bands are smeared by 0.1 eV, and their lifetimes, which would smooth peaks and dips, are left out.", "A reflectance is a flat surface's at normal incidence, and the colour is that of its mirror reflection in daylight. They and ε are means over polarisations. The film is free-standing and has that mean ε, and the sunlight is AM1.5G. The sphere is far smaller than the wavelength, and a value for a range is a mean over photon energy. The dip is the lowest clear local minimum from 390 to 750 nm, and its place is only rough.", "r²SCAN puts the filled d bands of Ag too high, so any transitions from them begin too low, in a true metal by some tenths of an eV.", "The lowest plasmon is taken as the first energy at which ε₁ rises through zero with an ε₂ under 2, or under 5 if that zero is sharp. The strongest peak of energy loss can lie far higher. Over 8 eV ε₁ often grazes zero, so the plasmon can be many eV wide, and another zero could have counted. Its energy hasn't been tested against measurement."], "values": {"unscreened_plasma_energy_of_free_electrons_eV": 6.19, "least_unscreened_plasma_energy_over_polarisations_eV": 5.77, "polarisation_of_plasmon_and_onset": "none, as they are those of the mean ε", "lowest_plasmon_eV": 11.46, "interband_onset_eV": null, "reflectance_percent": {"450 nm": 51, "550 nm": 67, "633 nm": 66, "650 nm": 66}, "permittivity_at_633_nm": {"ε1": -9.9, "ε2": 13}, "dip_in_reflectance": {"wavelength_nm": 410, "reflectance_percent": 44}, "interband_ε2": {"0.5 eV": 54, "0.75 eV": 34, "1 eV": 19, "1.25 eV": 15, "1.5 eV": 14, "2 eV": 12, "3 eV": 7.6, "5 eV": 4.4}, "plasmonic_quality_−ε1/ε2_at_633_nm": 0.76, "colour_CIELAB": {"L*": 85, "a*": -6, "b*": 12, "C*": 13}, "sunlight_absorbed_by_an_opaque_piece_percent": 28, "daylight_through_a_10_nm_film_percent": 33, "width_of_hyperbolic_range_eV": 0.0, "absorption_of_a_small_sphere_in_water_um2_per_um3": {"400 to 700 nm": 26, "700 to 1350 nm": 4.4}, "mean_interband_ε2_from_800_to_2500_nm": 25}, "structure": {"cell": {"a": 4.287, "c": 11.069}, "sites": [["Ca", "2g", 0, 0.5, 0.2467], ["Ag", "1a", 0, 0, 0], ["Ag", "2g", 0, 0.5, 0.6379], ["Zn", "1b", 0.5, 0.5, 0], ["Al", "1c", 0.5, 0.5, 0.5], ["Al", "1d", 0, 0, 0.5], ["Al", "2g", 0, 0.5, 0.869]], "relaxed_in": "r²SCAN", "starting_structure": "a calculated one from the Alexandria database"}, "ground_state": {"method": "r²SCAN", "program": "dft", "energy_above_hull_meV_per_atom": 56, "magnetic_order": "none"}, "notes_on_the_results": {"notes": ["The free electrons' plasma energy is 6.19 eV (6.4 across c and 5.8 along c). With the transitions between bands, the lowest plasmon lies at 11.46 eV, where the mean ε₁ rises through zero and ε₂, with the free electrons' part, is 0.76.", "Up to 8 eV, the mean ε₂ of the transitions between bands has a local peak of 9.5 at 3.4 eV. It is already over 1 at 0.3 eV, the lowest energy that is looked at, so no onset is given. A clear window, in which it stays under 1 just above the plasmon, is looked for only where the plasmon lies under 5 eV.", "At 633 nm, by axis, ε is −8.0 + 14i across c and −14 + 11i along c. Depending on the polarisation, it reflects 62% across c and 74% along c, a contrast of 12 points.", "The absorption of a small sphere of it in water has no strong, clear peak between 0.5 and 5 eV, but rises to 121 μm² per μm³ by 5 eV. The sphere's plasmon needs ε₁ near −3.5 and a small ε₂.", "From 2.80 eV to 3.43 eV, ε₁ is negative for one polarisation and positive for another. But to count as hyperbolic it has to be larger in size than ε₂ in both, and no such range is 0.05 eV wide. Within that stretch it comes nearest at 3.00 eV, where ε is −3.0 + 7.6i across c and 1.0 + 8.1i along c."]}, "run_times": {"this_property": ["r²SCAN single point with independent-particle optics (10 atoms, 294 k-points, 147-point k-mesh for the optics, 123 bands, k·p interpolation between the k-points): 63 s on 4 vCPUs (AMD EPYC)."]}}